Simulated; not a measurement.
{"formula": "CoNi2Sn4", "space_group": "R-3m", "property": "electric field gradients and quadrupole couplings", "method": {"name": "r²SCAN", "program": "our DFT code", "known_error": "In our tests on 74 crystals, none a known magnet or with a U, 83 quadrupole couplings lay typically 10% from the measured ones, but small ones can be far off, and in four salts with nearly degenerate d orbitals Fe's Mössbauer splittings were mostly 1.6 to 3 times too large."}, "notes": ["The gradients are for atoms at rest. Vzz is the tensor's principal value of largest size. A coupling is the size of eQVzz/h, for the isotope's tabulated quadrupole moment Q (Stone, IAEA, INDC(NDS)-0833, 2021). A site's number counts its element's sites in the structure's order.", "Spin–orbit coupling is left out, which can move the gradients at and beside Sn. In our tests it moved some heavy elements' by next to nothing, and Bi's in Bi₂Se₃ by over half.", "The gradient at Ni is less sure than the known error says. In our repeats of gradients over 0.3 × 10²¹ V/m² that passed our other checks, our DFT code's and VASP's sizes differed by over a quarter at 17 of 48 sites of Ni and 12 of 44 of Ir, against 4% of all others.", "The gradients are those of the magnetic state, whose order, uneven filling of the orbitals or slight distortion can give a site a gradient or an asymmetry that the structure's symmetry forbids. Where it makes a site's atoms differ, the largest is given. An NQR line leaves out the hyperfine field of that order, which would split it.", "The remaining notes are on the crystal's structure and ground state.", "r²SCAN puts the magnetic metals Cr, Fe and Co too low in energy beside many of their compounds, so one that has been made can seem unstable, most of all where that element is among its competing phases. r²SCAN puts grey tin, the reference for Sn, about 0.1 eV per atom too far below white tin, the metal (against the real difference in Mehl et al., arXiv:2010.07168). So a metal's formation energy can be about 0.1 eV too high for each Sn atom, as our fit to measured intermetallics also finds, with a wide scatter. That changes its energy above the hull only where elemental Sn is a competing phase.", "r²SCAN can give a metal moments that are too large, or that the real one lacks, and can choose the wrong order."], "caution": "Some of these results are doubtful; see the notes after them.", "values": {"sites": {"Co": {"Vzz_1e21_V_per_m2": 1.8, "asymmetry": 0.85, "Vzz_axis": "at right angles to c", "isotope": "59Co", "quadrupole_coupling_size_MHz": 18.2, "highest_NQR_line_MHz": 3.6}, "Ni": {"Vzz_1e21_V_per_m2": -1.21, "asymmetry": 0.51, "isotope": "61Ni", "quadrupole_coupling_size_MHz": 4.73, "highest_NQR_line_MHz": 2.46}, "Sn1": {"Vzz_1e21_V_per_m2": 5.07, "asymmetry": 0.06}, "Sn2": {"Vzz_1e21_V_per_m2": 14.7, "asymmetry": 0.02}}}, "structure": {"cell": {"a": 4.146, "c": 25.939}, "sites": [["Co", "3a", 0, 0, 0], ["Ni", "6c", 0, 0, 0.0942], ["Sn", "6c", 0, 0, 0.2017], ["Sn", "6c", 0, 0, 0.3797]], "relaxed_in": "r²SCAN", "starting_structure": "a calculated one from the Alexandria database"}, "ground_state": {"method": "r²SCAN", "program": "our DFT code", "energy_above_hull_meV_per_atom": 58, "magnetic_order": "antiferromagnetic"}, "notes_on_the_results": {"notes": ["At Co, a coarser mesh of k-points changes the gradient by 22%.", "By Löwdin's projections, Co's d orbitals hold 7.89 electrons, and dxy + dx²−y² − (dxz + dyz)/2 − dz² is −0.06, with z along the axis of Vzz. These counts move charge from anions to cations, so they compare only between sites with like neighbours, and to about 0.03 electron. A positive imbalance makes Vzz more positive, but uneven p orbitals, which aren't counted, often outweigh it.", "At Ni, Sn1 and Sn2, a coarser mesh of k-points may change the gradient by up to a quarter, or by 0.04 × 10²¹ V/m² where it is small.", "Where the asymmetry is near 1, Vzz's sign and axis say little.", "The remaining notes are on the crystal's structure and ground state.", "Another structure of this formula, one from Alexandria in space group C2/m, lies 12 meV per atom below the crystal."]}, "run_times": {"this_property": ["Our DFT code, r²SCAN single point with electric field gradients, 2 runs (14 atoms, spin-polarised): 47 s (384 k-points) and 95 s (756 k-points) on 16 vCPUs (AMD EPYC).", "Our DFT code, r²SCAN single point (14 atoms, 384 k-points, spin-polarised): 62 s on 16 vCPUs (AMD EPYC).", "Together these used 54 vCPU-minutes."]}}